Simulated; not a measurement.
{"formula": "LaNiSb", "space_group": "F-43m", "property": "surface energy and band edges", "of": {"face": "(1 1 1)", "terminations": ["half a plane of La, with Sb at 1.91 Å beneath it as cut", "half a plane of La, with Ni at 0.95 Å beneath it as cut"]}, "method": {"name": "r²SCAN on a slab, with HSE06 for the band edges that are marked so", "program": "dft", "known_error": "In our tests on ten faces, ionisation energies were on average 0.4 eV off in HSE06 and 0.8 in r²SCAN, and up to 1.1 and 1.7 too low (MgO), and seven faces' affinities 0.3 and 0.4 eV off on average, and up to 0.9 and 1.2; the surface energy is untested."}, "notes": ["The slab has no spin, so any moment that Ni would take up at the face is left out.", "The band edges are the crystal's own, and leave out the face's states in the gap, which either side may hold.", "The cut leaves half of one plane on each side, and a face that ends in a whole plane can have very different values.", "The cut breaks 15.9 La–Sb (3.30 Å), 10.6 La–Ni (2.86 Å) and 5.3 Ni–Sb (2.86 Å) bonds per nm², for the two new faces together.", "The slab's two sides differ, so its energy and stress are their means, and any pair of numbers is in the order of the terminations.", "The slab is bare and stoichiometric. A learned potential (PET-OMat) chose its cut and starting positions, from which r²SCAN relaxed it, with its middle held. A reconstruction may have been missed.", "The values leave out spin–orbit coupling."], "caution": "Some of these results are doubtful; see the notes after them.", "structure": {"cell": {"a": 6.603}, "sites": [["La", "4a", 0, 0, 0], ["Ni", "4c", 0.25, 0.25, 0.25], ["Sb", "4b", 0.5, 0.5, 0.5]], "relaxed_in": "r²SCAN", "starting_structure": "a calculated one from the Open Quantum Materials Database", "slab": {"atoms": 36, "thickness_A": 22.9, "surface_cell": {"a": 4.67, "b": 8.09, "gamma": 90.0}}}, "values": {"mean_surface_energy_J_per_m2": 1.32, "ionisation_energy_eV": [2.12, 2.1], "electron_affinity_eV": [1.55, 1.52], "ionisation_energy_hse06_eV": [2.11, 2.01], "electron_affinity_hse06_eV": [1.43, 1.33], "filled_surface_states_above_valence_top_eV": 0.25, "mean_tensile_surface_stress_averaged_over_directions_N_per_m": 1.6, "outer_atoms_move_out_from_slab_middle_A": [{"La": -0.24}, {"La": -0.1}]}, "ground_state": {"method": "r²SCAN", "program": "dft", "energy_above_hull_meV_per_atom": 88, "magnetic_order": "none"}, "notes_on_the_results": {"notes": ["The slab has a gap of at most 0.2 eV, because its faces have states of their own or charge passes between them. Moments or a larger reconstruction could widen the gap and lower the energy.", "The surface stress isn't converged with thickness: a thinner slab gives 1.3 N/m.", "Another cut of this face gives 1.47 J/m², as the mean of its two sides.", "Another cut of this face, which the learned potential puts about as low or lower, wasn't calculated to the end or failed a check.", "The remaining notes are on the crystal's structure and ground state.", "Another structure of this formula, one from the Materials Project in space group P6_3/mmc, lies 33 meV per atom below the crystal.", "Without spin–orbit coupling, a narrow gap in r²SCAN of a compound of Sb, Te, Hg or Tl can be too wide as well as too narrow."]}, "run_times": {"this_property": ["The learned potential PET-OMat, first guess at the structure, which DFT may not use (3 atoms): 8 s on 4 vCPUs (AMD EPYC).", "The learned potential PET-OMat, screening and relaxations of candidate slabs, 3 runs (at most 128 atoms): from 25 s (1 face) to 77 s (8 faces) on 16 vCPUs, summing to 2.3 min.", "r²SCAN single point, 19 runs: from 7 s (3 atoms, 450 k-points) to 94 s (6 atoms, 1,428 k-points) on 4 vCPUs, summing to 8.9 min.", "r²SCAN single point, 12 runs (cell with vacuum): from 18 s (30 atoms, 30 k-points) to 3.5 min (36 atoms, 84 k-points) on 16 vCPUs, summing to 10 min.", "r²SCAN relaxation in a fixed cell, 10 runs (cell with vacuum): from 20 s (15 atoms, 25 k-points, 5 steps) to 67 s (30 atoms, 16 k-points, 5 steps) on 16 vCPUs, summing to 5.8 min.", "r²SCAN relaxation in a fixed cell (12 atoms, 25 k-points, cell with vacuum, 6 steps): 18 s on 4 vCPUs (AMD EPYC).", "r²SCAN single point with band energies, 4 runs (cell with vacuum): from 34 s (21 atoms, 36 k-points, bands at 28 k-points) to 2.1 min (36 atoms, 24 k-points, bands at 22 k-points) on 16 vCPUs, summing to 4.0 min.", "r²SCAN single point with band energies (3 atoms, 6×6×6 k-mesh, bands at 1 k-point): 6 s on 4 vCPUs (Intel Xeon).", "HSE06 single point with band energies (3 atoms, 6×6×6 k-mesh, bands at 2 k-points): 7 s on 16 vCPUs (AMD EPYC).", "HSE06 single point, 5 runs (cell with vacuum): from 42 s (15 atoms, 16 k-points) to 2.4 min (30 atoms, 9 k-points) on 16 vCPUs, summing to 6.1 min.", "Together these used 8.3 vCPU-hours.", "These runs were for 6 cuts of its faces together."]}}